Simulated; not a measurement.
{"formula": "Zn2BeWN4", "space_group": "Pmn2_1", "property": "Bader charges", "method": {"name": "r²SCAN, with Bader's analysis of the density", "program": "our DFT code", "known_error": "In our tests on over 100 crystals, our DFT code's and VASP's mean charges of an element differed by 0.01 e in the median, and by about 0.3 e at most, in perchlorates, where our DFT code's match a calculation with all the electrons."}, "notes": ["A Bader charge is not an oxidation state: in a salt it's usually smaller, and in an alloy it also counts how the atoms share the space.", "Our own script averages the atoms' charges, and gives any maximum of the density on a bond between two like atoms of a non-metal or metalloid to those atoms.", "The values leave out spin–orbit coupling.", "The remaining notes are on the crystal's structure and ground state.", "The gap in r²SCAN is typically 20 to 30% too narrow, by our tests."], "structure": {"cell": {"a": 6.227, "b": 5.519, "c": 5.113}, "sites": [["Zn", "4b", 0.2491, 0.1674, 0], ["Be", "2a", 0, 0.6695, 0], ["W", "2a", 0, 0.3429, 0.5023], ["N", "2a", 0, 0.3729, 0.1408], ["N", "2a", 0, 0.648, 0.6539], ["N", "4b", 0.2435, 0.8159, 0.1016]], "relaxed_in": "r²SCAN", "starting_structure": "a calculated one from the Alexandria database"}, "values": {"mean_charges_e": {"Zn": 1.14, "Be": 1.74, "W": 2.49, "N": -1.63}, "mean_basin_volumes_Å3": {"Zn": 10.3, "Be": 1.6, "W": 11.3, "N": 13.6}}, "ground_state": {"method": "r²SCAN", "program": "our DFT code", "energy_above_hull_meV_per_atom": 23, "magnetic_order": "none"}, "run_times": {"this_property": ["Our DFT code, r²SCAN single point with Bader charges (16 atoms, 240 k-points): 66 s on 4 vCPUs (Intel Xeon)."]}}